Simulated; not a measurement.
{"formula": "CaZnZr2N4", "space_group": "Cmcm", "property": "electric field gradients and quadrupole couplings", "method": {"name": "r²SCAN", "program": "dft", "known_error": "In our tests on 74 crystals, 83 quadrupole couplings of various elements lay typically 10% from the measured ones, and within 25% four times in five, though small ones can be far off."}, "notes": ["The gradients are for atoms at rest. Vzz is the tensor's principal value of largest size. A coupling is the size of eQVzz/h, for the isotope's tabulated quadrupole moment Q (Stone, IAEA, INDC(NDS)-0833, 2021). A site's number counts its element's sites in the structure's order."], "caution": "Some of these results are doubtful; see the notes after them.", "values": {"sites": {"Ca": {"Vzz_1e21_V_per_m2": 2.43, "asymmetry": 0.07, "isotope": "43Ca", "quadrupole_coupling_size_MHz": 2.4, "highest_NQR_line_MHz": 0.513}, "Zn": {"Vzz_1e21_V_per_m2": -1.61, "asymmetry": 0.69, "isotope": "67Zn", "quadrupole_coupling_size_MHz": 4.75, "highest_NQR_line_MHz": 1.32}, "Zr": {"Vzz_1e21_V_per_m2": 3.2, "asymmetry": 0.08, "isotope": "91Zr", "quadrupole_coupling_size_MHz": 13.6, "highest_NQR_line_MHz": 4.08}, "N1": {"Vzz_1e21_V_per_m2": -1.76, "asymmetry": 0.74, "Vzz_axis": "at 47° to its shortest bond (to Zr)", "isotope": "14N", "quadrupole_coupling_size_MHz": 0.868, "highest_NQR_line_MHz": 0.812}, "N2": {"Vzz_1e21_V_per_m2": -2.37, "asymmetry": 0.57, "Vzz_axis": "along c", "isotope": "14N", "quadrupole_coupling_size_MHz": 1.17, "highest_NQR_line_MHz": 1.05}, "N3": {"Vzz_1e21_V_per_m2": -1.06, "asymmetry": 0.99, "isotope": "14N", "quadrupole_coupling_size_MHz": 0.526, "highest_NQR_line_MHz": 0.524}}}, "structure": {"cell": {"a": 3.292, "b": 10.957, "c": 11.327}, "sites": [["Ca", "4c", 0, 0.101, 0.25], ["Zn", "4c", 0, 0.8385, 0.25], ["Zr", "8f", 0, 0.3667, 0.0506], ["N", "4a", 0, 0, 0], ["N", "4c", 0, 0.4403, 0.25], ["N", "8f", 0, 0.2608, 0.6059]], "relaxed_in": "r²SCAN", "starting_structure": "a calculated one from the Alexandria database"}, "ground_state": {"method": "r²SCAN", "program": "dft", "energy_above_hull_meV_per_atom": 47, "magnetic_order": "none"}, "notes_on_the_results": {"notes": ["By Löwdin's projections, N1's p orbital along the axis of Vzz holds 1.46 electrons, and the two across it 1.42 each on average; N2's p orbital along the axis of Vzz holds 1.55 electrons, and the two across it 1.50 each on average; N3's p orbital along the axis of Vzz holds 1.48 electrons, and the two across it 1.46 each on average. These counts move charge from anions to cations, so they compare only between sites with like neighbours, and to about 0.03 electron. In our tests an imbalance of under 0.2 electron followed the gradient poorly.", "Where the asymmetry is near 1, Vzz's sign and axis say little.", "The remaining notes are on the crystal's structure and ground state.", "At its size, the gap in r²SCAN is typically 20 to 40% too narrow, by our tests, and can be under half the real one."]}, "run_times": {"this_property": ["r²SCAN single point with electric field gradients (16 atoms, 192 k-points): 18 s on 4 vCPUs (AMD EPYC).", "r²SCAN single point (16 atoms, 192 k-points): 33 s on 4 vCPUs (AMD EPYC).", "Together these used 3.4 vCPU-minutes."]}}